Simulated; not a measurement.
{"formula": "YPS", "space_group": "Pnma", "property": "point defect", "of": {"defect": "Se on S's site", "site": ["S", "4c", 0.4867, 0.25, 0.6888]}, "method": {"name": "r²SCAN supercell at one k-point, searched from several starting structures in PBEsol, corrected for its size, and set against HSE06's band edges", "program": "VASP 6.6.1, with our DFT code for the band edges and the permittivity, and pydefect 0.10.1 for the correction"}, "notes": ["An electron that might trap itself beside it wasn't sought. Only the nearest neighbours are listed, so longer bonds may be left out."], "caution": "Some of these results are doubtful; see the notes after them.", "values": {"stable_charges": null, "transition_levels": null, "formation_energy_with_fermi_level_at_valence_band_top_eV": null, "formation_energy_with_fermi_level_in_mid_gap_eV": null}, "structure": {"cell": {"a": 5.378, "b": 5.335, "c": 16.744}, "sites": [["Y", "4c", 0.0124, 0.25, 0.147], ["Y", "4c", 0.4855, 0.25, 0.8619], ["P", "8d", 0.2043, 0.5386, 0.9972], ["S", "4c", 0.0089, 0.25, 0.3162], ["S", "4c", 0.4867, 0.25, 0.6888]], "relaxed_in": "r²SCAN", "starting_structure": "a calculated one from the Materials Project"}, "ground_state": {"method": "r²SCAN", "program": "our DFT code", "energy_above_hull_meV_per_atom": 0, "magnetic_order": "none"}, "notes_on_the_results": {"notes": ["Charges from +2 to −2 were calculated, in a supercell of 96 atoms whose images lie 10.8 Å apart. There, at one mean-value k-point, away from Γ, VASP relaxed 16 defect structures with PBEsol, and then, with r²SCAN, the best at each charge that the defect held. A relaxation stops, often at its first step in the second functional, once it is predicted to gain under 4 meV more in the first or 8 meV in the second, and that gain is counted. One that runs out of steps may have up to 50 meV left. The size correction (after Kumagai and Oba) uses a static permittivity of 15.5 to 19.5 by axis, from our DFT code's perturbation theory with r²SCAN. That functional gives this crystal a direct gap of only 0.55 eV, so the permittivity is a rough one, from a coarse k-mesh that avoids the points of high symmetry. Of two sites it is on the one that is lowest at a charge of 0, by 0.06 eV in PBEsol. Its other charges were started only there, and on another site its levels may differ.", "The band edges are HSE06's, by our DFT code, 0.9 eV apart. Aligned by the mean electrostatic potential, HSE06's valence-band top lies 0.25 eV below r²SCAN's, and its conduction-band bottom 0.13 eV above r²SCAN's, whose gap is 0.52 eV with the supercell's settings. Unless it is said below, a deep level stays put while those edges move, so its depth changes by that edge's shift.", "The defect's levels aren't settled, since the search for a trapped hole found only one that is spread over many atoms, whose depth this method can't give.", "What follows is what came out all the same, and none of it is settled. The states that are counted give no level in the gap.", "At a charge of 0, it has 5 Y at 2.81 to 2.94 Å and 4 S at 3.37 to 3.41 Å, where S had 5 Y at 2.76 to 2.90 Å and 4 S at 3.38 to 3.42 Å.", "Formation energy, not settled: 0.03 eV with the Fermi level in mid-gap (0.03 eV at the valence-band top and 0.03 eV at the conduction-band bottom), under the conditions of growth that favour the defect most, with chemical potentials, counted from the elements at 0 K, of −1.09 eV for Se and −1.54 eV for S, in equilibrium with solid YPSe (structure by analogy).", "The remaining notes are on the crystal's structure and ground state.", "At its size, the gap in r²SCAN is typically 20 to 40% too narrow, by our tests, and can be under half the real one."], "on_the_method": {"known_error": "This sort of defect wasn't checked systematically, but donors' levels deeper than 0.1 eV were 0.4 eV from measured ones on average, and anion vacancies' 0.6 eV; formation energies were 0.5 eV off for Schottky and Frenkel pairs, nearly all in halides, and a like calculation of neutral oxygen vacancies was 0.8 eV off."}}, "run_times": {"this_property": ["Our DFT code, r²SCAN single point (24 atoms, 18 k-points): 8 s on 4 vCPUs (AMD EPYC 9R45).", "Our DFT code, HSE06 single point with band energies (24 atoms, 36 k-points, bands at 3 k-points): 4.9 min on 32 vCPUs (Intel Xeon).", "Our DFT code, r²SCAN single point with band energies (24 atoms, 36 k-points, bands at 4 k-points): 21 s on 4 vCPUs (Intel Xeon).", "Our DFT code, r²SCAN DFPT permittivity and Born charges with their ground state (24 atoms, 18 k-points): 3.3 min on 16 vCPUs (Intel Xeon).", "Our DFT code, r²SCAN DFPT Γ-point phonons with their ground state (24 atoms, 18 k-points): 28 min on 16 vCPUs (Intel Xeon).", "pydefect, finite-size charge corrections, 23 runs: 2 to 4 s each on 4 vCPUs (AMD EPYC), summing to 66 s.", "Its runs, timed or not, include those on the perfect crystal, and any on an element, but not those behind its hull of competing phases."]}}